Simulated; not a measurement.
{"formula": "CaU2O7", "space_group": "R-3m", "property": "effective masses", "method": {"name": "r²SCAN without spin–orbit coupling or phonons, as the bare bands' conductivity masses, averaged over each edge's carriers at 300 K", "program": "The DFT code and BoltzTraP2 26.3.1"}, "notes": ["A carrier's mass is the harmonic mean over directions.", "The distance to the next band is the least at one k-point, among the states within 0.1 eV of the edge.", "Values are capped at 50 mₑ. A heavier mass is only rough, and the interpolation's noise can make it far too light.", "In reality an actinide's 5f bands are much changed by spin–orbit coupling and by correlation, which are left out, so the figures for any edge that is made of them are only a rough guide.", "Coordinates of k are in the reciprocal axes of the conventional cell.", "The remaining notes are on the crystal's structure and ground state.", "Where empty 5f levels set the gap, that in r²SCAN can be far narrower than a hybrid functional's, and we haven't tested it against measurement.", "With spin–orbit coupling a gap in r²SCAN is usually too narrow, so it needn't be nearer the real one than the gap without."], "caution": "Some of these results are doubtful; see the notes after them.", "values": {"electron_mass_mₑ": 4.0, "electron_masses_by_direction_mₑ": {"in the ab plane": 2.7, "along c": "over 50"}, "electron_density_of_states_mass_mₑ": 14, "effective_density_of_conduction_states_at_300_K_per_cm3": 1.3e+21, "conduction_bottom_at": "zone-boundary point k = (0, 0.5, 1)", "distance_to_the_next_conduction_band_eV": 0.0, "hole_mass_mₑ": 2.5, "hole_masses_by_direction_mₑ": {"in the ab plane": 1.8, "along c": 13}, "hole_density_of_states_mass_mₑ": 9.7, "effective_density_of_valence_states_at_300_K_per_cm3": 7.6e+20, "valence_top_at": "near k = (0.23, 0, 0.88)", "distance_to_the_next_valence_band_eV": 0.14}, "structure": {"cell": {"a": 3.829, "c": 30.154}, "sites": [["Ca", "3a", 0, 0, 0], ["U", "6c", 0, 0, 0.4319], ["O", "3b", 0, 0, 0.5], ["O", "6c", 0, 0, 0.0806], ["O", "6c", 0, 0, 0.2202], ["O", "6c", 0, 0, 0.3662]], "relaxed_in": "r²SCAN", "starting_structure": "a calculated one from the Alexandria database"}, "ground_state": {"method": "r²SCAN", "program": "dft", "energy_above_hull_meV_per_atom": 33, "magnetic_order": "none"}, "notes_on_the_results": {"notes": ["Electrons, whose edge lies at the zone-boundary point k = (0, 0.5, 1): 2.68 mₑ in the ab plane and 1400 along c, with a harmonic mean of 4.02. Their density-of-states mass, with all bands and valleys, is 13.6 mₑ. At the edge's own wavevector, the next band lies 0.01 eV higher. Among the states within 0.1 eV of the edge, that vertical distance falls to zero."], "on_the_method": {"known_error": "We have no test on bands as narrow as its electrons', whose masses depend strongly on the functional, and whose real carriers often hop as small polarons."}}, "run_times": {"this_property": ["r²SCAN single point with band energies, 2 runs (10 atoms, 100 k-points): 7 s (bands at 1 k-point) and 14 s (bands at 49 k-points) on 4 vCPUs (Intel Xeon).", "r²SCAN single point with band energies, 4 runs (10 atoms, 100 k-points): from 12 s (bands at 320 k-points) to 36 s (bands at 256 k-points) on 16 vCPUs, summing to 79 s.", "BoltzTraP2, band interpolation and Boltzmann transport (10 atoms, 8 bands, 552 irreducible k-points): 12 s on 4 vCPUs (AMD EPYC).", "Together these used 23 vCPU-minutes."]}}